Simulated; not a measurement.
{"conductor": "Ir (fcc)", "space_group": "Fm-3m (225)", "shape": "a free-standing wire along [111]", "atoms_in_the_bare_cut's_repeat": "Ir24", "nominal_diameter_nm_at_r²SCAN's_lattice": 0.81, "series": ["The wires of Ir (fcc) along [111]", "Conductors' bare wires of about 0.8 nm in diameter"], "about": "The ballistic conductance counts the channels that are open along the current, with the atoms at rest. It's the most that this perfect periodic structure could pass, with ideal contacts, and isn't a resistivity: a real line conducts far less once it's longer than a mean free path, and roughness can scatter its surface's states most.", "method": "Plane-wave PAW DFT in VASP, in r²SCAN, PBEsol, RPBE and PBEsol+SOC, at 450 eV, with the datasets Ir, about 11 Å of vacuum and no dipole correction. The structure is r²SCAN's, and in PBEsol and RPBE it's scaled evenly to that method's own bulk volume, without being relaxed again. PBEsol+SOC adds spin–orbit coupling to PBEsol's converged potential, without further self-consistency. The self-consistent run, which gives the work function, has a Gaussian smearing of 0.06 eV, and k-points that span 60 Å or more. In its fixed potential we took the bands and their slopes at 30 k-points in r²SCAN, on a mesh that is 3 times as fine near the Fermi level. Our own script then continued each level linearly across its cell of that mesh, found the chemical potential at 300 K, and averaged the number of open channels over the electrons' energies. The bulk's values are calculated likewise, along the same direction. The nominal diameter and cross-section are those of a cylinder that holds the conductor's atoms at the bulk's mean volume for an atom. The excess energy is at 0 K, over as much of the bulk crystal as its atoms make. 1 fΩ m² is 10⁻¹⁵ Ω m², and one quantum is 77.5 µS.", "structure_found_by": "Of the round cuts of about this diameter through the crystal, we took the one that breaks the fewest bonds for its girth, by a count of bonds and not by DFT. It keeps r²SCAN's bulk lattice along its axis, in the shortest repeat. PBEsol relaxed all its atoms, both as cut and from a shaken start with no symmetry. The shaken one ended no lower, to within 8 meV, so r²SCAN then relaxed the other. Longer repeats and other packings weren't searched, so it needn't be the lowest form, and a real wire might reconstruct or break up. r²SCAN's relaxation has 0.1 eV of smearing, and k-points that span 40 Å or more. With those it also tried a start with parallel moments and one with mixed signs. The cell is 0.056 eV lower with moments, so it was relaxed again with them. r²SCAN's final run at that structure had a largest moment of 0.32 μB and a conductance along [111] of 0.494 per fΩ m². It started from the relaxation's moments on the atoms, which needn't restart the relaxation's state. Another start ended 4 meV lower, with a largest moment of 0.54 μB and a conductance along [111] of 0.244 per fΩ m². On k-points that span 150 Å, a new start gained 0.8 meV at best. We then relaxed it once more, from that other start, with those k-points and the final run's smearing, and with each stage taking the last one's density. It then lay 53 meV below the first of those two states. The results are all at this last structure, where the other methods start from its moments, and take a start from larger ones only if it ends over 3 meV lower. Another magnetic order may be lower still.", "tests": "Our sums gave free electrons' exact conductance within 1% in one, two and three dimensions, but they can miscount at a node or a small gap, usually upwards, unless the mesh there is very fine. Several metals' bulk conductances are within about 1% of those that a second code, our DFT code, gave by another method, and CoSi's and CuAl2's within 3%. A finer mesh moved most tested bulks' by at most about 1%. In six wires, of Cu, Ru, Mo, NiAl, CoSi and NbAs, a cutoff of 600 eV, 5 Å more vacuum or denser k-points in the self-consistent run moved r²SCAN's conductance by at most 1.3%, its excess energy by 0.2% and its work function by 0.09 eV (2%). Two other settings matter more. ", "lab_check": "The conductance hasn't been checked against measurements. The work functions missed our check, on 24 clean faces of ten elements, in films of 1.5 nm or more, against Derry, Kern and Worth's recommended values (as arXiv:1902.07811 quotes them). On average r²SCAN's were 0.28 eV (5.9%) off, PBEsol's 0.20 eV (4.2%) and RPBE's 0.41 eV (8.7%), mostly too low, where our mark was 5%. Their changes between faces were 38 to 43% off, against a mark of 35%, though about 89% had the right sign.", "doubts": ["Some of these results are doubtful; see the notes after them."], "results": {"r²SCAN": {"ballistic_conductance_along": {"[111]": {"in_quanta_of_2e2_over_h": 1.76, "per_area_of_the_cross_section_per_fOhm_m2": 0.266, "the_bulk's_per_fOhm_m2": 1.89, "over_the_bulk's": 0.141, "quanta_with_the_chemical_potential_shifted_by_eV": {"-0.2": 3.61, "-0.1": 2.4, "+0.1": 1.66, "+0.2": 2.96}, "percent_in_the_up_spin": 50, "conductivity_over_the_bulk's_if_all_states_had_one_lifetime": 0.0219}}, "density_of_states_at_the_chemical_potential_per_eV_and_atom_of_the_conductor": 1.04, "the_bulk's_density_of_states": 0.876, "work_function_eV": 4.94, "excess_energy_eV_per_atom": 1.426, "excess_energy_per_nominal_surface_J_m2": 3.23, "moments_in_the_atoms'_spheres_muB": {"least": -0.6, "most": 0.6, "sum": 0.02}}, "PBEsol": {"lengths_scaled_by": 0.9951, "ballistic_conductance_along": {"[111]": {"in_quanta_of_2e2_over_h": 3.52, "per_area_of_the_cross_section_per_fOhm_m2": 0.536, "the_bulk's_per_fOhm_m2": 1.93, "over_the_bulk's": 0.278, "quanta_with_the_chemical_potential_shifted_by_eV": {"-0.2": 5.15, "-0.1": 4.51, "+0.1": 3.58, "+0.2": 3.45}, "conductivity_over_the_bulk's_if_all_states_had_one_lifetime": 0.0476}}, "density_of_states_at_the_chemical_potential_per_eV_and_atom_of_the_conductor": 1.79, "the_bulk's_density_of_states": 0.895, "work_function_eV": 5.07, "excess_energy_eV_per_atom": 1.536, "excess_energy_per_nominal_surface_J_m2": 3.52, "moments_in_the_atoms'_spheres_muB": "none"}, "RPBE": {"lengths_scaled_by": 1.0091, "ballistic_conductance_along": {"[111]": {"in_quanta_of_2e2_over_h": 2.74, "per_area_of_the_cross_section_per_fOhm_m2": 0.406, "the_bulk's_per_fOhm_m2": 1.88, "over_the_bulk's": 0.216, "quanta_with_the_chemical_potential_shifted_by_eV": {"-0.2": 4.69, "-0.1": 4.17, "+0.1": 2.79, "+0.2": 3.22}, "percent_in_the_up_spin": 50, "conductivity_over_the_bulk's_if_all_states_had_one_lifetime": 0.0311}}, "density_of_states_at_the_chemical_potential_per_eV_and_atom_of_the_conductor": 1.71, "the_bulk's_density_of_states": 0.967, "work_function_eV": 4.84, "excess_energy_eV_per_atom": 1.22, "excess_energy_per_nominal_surface_J_m2": 2.72, "moments_in_the_atoms'_spheres_muB": {"least": -0.2, "most": 0.21, "sum": 0.05}}, "PBEsol+SOC": {"lengths_scaled_by": 0.9951, "ballistic_conductance_along": {"[111]": {"in_quanta_of_2e2_over_h": 2.0, "per_area_of_the_cross_section_per_fOhm_m2": 0.305, "the_bulk's_per_fOhm_m2": 1.83, "over_the_bulk's": 0.167, "quanta_with_the_chemical_potential_shifted_by_eV": {"-0.2": 2.59, "-0.1": 2.46, "+0.1": 2.2, "+0.2": 2.73}, "conductivity_over_the_bulk's_if_all_states_had_one_lifetime": 0.0155}}, "density_of_states_at_the_chemical_potential_per_eV_and_atom_of_the_conductor": 1.56, "the_bulk's_density_of_states": 0.91}}, "agreement_on_the_conductance_per_area": {"[111]": {"range_across_methods_as_percent_of_their_mean": 72, "it_is": "below the bulk's in every method"}}, "inside_the_wire": {"about": "In r²SCAN. The shares of the conductance along [111] weigh each state by its projections on the atoms' spheres, which favour d orbitals.", "a_bond_joins_atoms_of_the_ideal_cut_within_A": 3.27, "percent_of_the_bulk's_bonds_lost": 33, "mean_change_in_a_bond's_length_percent": -1.5, "widest_distance_across_between_nuclei_A": 7.2, "percent_of_atoms_that_lost_a_bond": 92, "percent_of_the_conductance_on_those": 93}, "structure_in_r²SCAN": {"repeat_A": [[6.6725, 0.0, 0.0]], "currents'_directions": {"[111]": [1.0, 0.0, 0.0]}, "atoms_A": [["Ir", 2.112, 4.933, 7.823], ["Ir", 4.56, 4.516, 8.545], ["Ir", 0.0, 6.073, 8.962], ["Ir", 0.0, 3.377, 7.406], ["Ir", 4.527, 7.071, 7.605], ["Ir", 4.527, 4.054, 5.863], ["Ir", 2.146, 5.397, 10.505], ["Ir", 2.146, 2.379, 8.763], ["Ir", -0.033, 5.827, 6.275], ["Ir", 0.033, 3.623, 10.093], ["Ir", 2.286, 7.42, 8.898], ["Ir", 4.387, 6.691, 10.161], ["Ir", 4.387, 2.03, 7.47], ["Ir", 2.286, 2.759, 6.207], ["Ir", 2.309, 7.24, 6.361], ["Ir", 2.309, 5.046, 5.095], ["Ir", 4.364, 4.404, 11.273], ["Ir", 4.364, 2.21, 10.006], ["Ir", 0.182, 8.101, 7.426], ["Ir", 0.182, 3.694, 4.881], ["Ir", -0.182, 5.757, 11.487], ["Ir", -0.182, 1.349, 8.942], ["Ir", 2.298, 2.935, 11.285], ["Ir", 4.374, 6.516, 5.083]], "their_moments_muB": [0.44, -0.44, 0.0, 0.0, 0.01, 0.01, -0.01, -0.01, -0.03, 0.03, 0.55, -0.55, -0.55, 0.55, 0.4, 0.4, -0.4, -0.4, -0.13, -0.13, 0.14, 0.14, -0.6, 0.6]}, "notes_on_the_results": {"doubts": ["In PBEsol and RPBE the structure from r²SCAN's first relaxation is over 10 meV lower than this one, and has a conductance that differs by over a tenth. So any agreement between the methods rests on this structure.", "It has moments in r²SCAN, unlike the bulk in these runs. r²SCAN tends to overestimate a metal's moments, so they may be too large or spurious.", "The methods differ by over half on the largest moment, which is part of their spread.", "In r²SCAN two starts ended in different states of the spins, and this is the lowest that we found.", "In RPBE the conductance changes by over half within 0.1 eV of the chemical potential, so a small error in the levels would move it much."]}, "run_times": ["r²SCAN relaxation of a bulk crystal, in VASP, 2 runs (1 atoms): 13 to 29 s each on 16 vCPUs (AMD EPYC).", "r²SCAN bands of a bulk crystal, in VASP (1 atoms): 200 s on 16 vCPUs (AMD EPYC).", "PBEsol relaxation of a bulk crystal, in VASP, 2 runs (1 atoms): 6 to 26 s each on 16 vCPUs (AMD EPYC).", "PBEsol bands of a bulk crystal, in VASP (1 atoms): 95 s on 16 vCPUs (AMD EPYC).", "RPBE relaxation of a bulk crystal, in VASP, 2 runs (1 atoms): 7 to 15 s each on 16 vCPUs (AMD EPYC).", "RPBE bands of a bulk crystal, in VASP (1 atoms): 379 s on 16 vCPUs (AMD EPYC).", "PBEsol bands with spin–orbit coupling of a bulk crystal, in VASP (1 atoms): 740 s on 16 vCPUs (AMD EPYC).", "PBEsol relaxation of a wire, in VASP, 2 runs (24 atoms): 841 to 1,175 s each on 32 vCPUs (AMD EPYC).", "r²SCAN relaxation of a wire, in VASP, 2 runs (24 atoms): 1,166 to 1,528 s each on 32 vCPUs (AMD EPYC).", "r²SCAN single point of a wire, in VASP, 8 runs (24 atoms): 777 to 7,241 s each on 32 vCPUs (AMD EPYC, Intel Xeon).", "r²SCAN bands of a wire, in VASP, 2 runs (24 atoms): 3,086 to 4,712 s each on 32 vCPUs (Intel Xeon).", "r²SCAN single point of a bulk crystal, in VASP (1 atoms): 25 s on 16 vCPUs (AMD EPYC).", "PBEsol bands of a wire, in VASP, 2 runs (24 atoms): 2,136 to 2,432 s each on 32 vCPUs (AMD EPYC, Intel Xeon).", "PBEsol single point of a wire, in VASP, 2 runs (24 atoms): 343 to 414 s each on 32 vCPUs (AMD EPYC, Intel Xeon).", "PBEsol single point of a bulk crystal, in VASP (1 atoms): 21 s on 16 vCPUs (Intel Xeon).", "RPBE bands of a wire, in VASP, 2 runs (24 atoms): 1,773 to 1,919 s each on 32 vCPUs (AMD EPYC).", "RPBE single point of a wire, in VASP, 2 runs (24 atoms): 332 to 650 s each on 32 vCPUs (AMD EPYC).", "RPBE single point of a bulk crystal, in VASP (1 atoms): 10 s on 16 vCPUs (AMD EPYC).", "PBEsol bands with spin–orbit coupling of a wire, in VASP, 2 runs (24 atoms): 3,430 to 4,335 s each on 32 vCPUs (AMD EPYC, Intel Xeon).", "r²SCAN relaxation and then bands of a wire, in VASP (24 atoms): 16,846 s on 32 vCPUs (AMD EPYC)."]}